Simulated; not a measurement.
{"material": "amorphous Si₀.₈Ta₀.₂O₁.₈N₀.₂ on 4H-SiC", "family": "amorphous insulators on GaN and silicon carbide", "design": {"channel": "4H-SiC", "host": "Si", "guest": "Ta", "share": 0.2, "nitrogen": 0.1}, "what": "one cell of amorphous Si₀.₈Ta₀.₂O₁.₈N₀.₂", "formula": "Ta8N8O72Si32", "method": "Quenched from the melt with the learned potential PET-MAD, which also gave the vibrations, and relaxed with its cell in r²SCAN (our DFT code). The gap with vibrations is from one snapshot, so its difference from the gap at rest is noisy. A gap is at Γ. It passes over one filled level for every 20 anions, and up to as many empty ones that are spread over fewer than ten atoms. The optical permittivity is from r²SCAN in VASP.", "check_against_measurements": {"summary": "Barriers for holes were compared with 18 photoemission values from three groups, mostly of simple oxides on GaN. A change of insulator within one group's values was 0.63 eV off, against 1.03 eV for predicting no change, but among the metal oxides alone it was hardly better than predicting no change. Barriers for electrons failed the same check (1.6 eV off, no better than no change), and oxynitrides, the interface's own dipole and the other properties are unchecked.", "properties": {"barrier for holes": {"bar": "missed, with an error in a change of 0.63 eV, where 0.5 was allowed and predicting no change gives 1.03", "least_change_taken_as_resolved": "0.65 eV"}}, "failed": {"barrier for electrons": "an error in a change of 1.63 eV, against a bar of 0.50 and 1.60 for predicting no change"}}, "known_limit": "Against 12 measured cases on GaN and SiC, ten of this method's conduction edges were within about 0.8 eV, as often high as low. MgO's was about 3 eV too low, and that of an oxide of Al and Ti 1.5 eV too high. So a change in the barrier for electrons between insulators was no better than predicting none.", "caveats": ["By our own rule, a cell is partly crystallised if its cations' strongest Bragg peak is over half a perfect crystal's. Glassy ones have 0.15 to 0.4 of it, and some lie between.", "The hybrid's gaps of these glasses can miss those of real films by about 2 eV either way. Silica's is 9.9 eV against a measured 8.9 (Afanas'ev and Stesmans, 2000), and MgO's barriers on GaN are 2.3 eV for holes and 0.1 for electrons, against a measured 1.2 and 2.8 (Supardan and colleagues, 2019)."], "quench_ps": 14.4, "partly_crystallised": false, "density_g_cm3": 3.376, "optical_permittivity_zz": 2.535, "gap_ev": {"r2scan": 4.356, "hse06": 5.424, "dielectric_dependent_pbe0": 7.505, "dielectric_dependent_pbe0_with_vibrations": 7.525}, "cations": {"Si": {"anions_around": 4.0, "median_bond_angstrom": 1.626}, "Ta": {"anions_around": 5.375, "median_bond_angstrom": 1.958}}, "largest_force_left_ev_angstrom": 0.048, "structure_from_learned_potential": {"lattice_angstrom": [[12.098, 0.0, 0.0], [0.0, 12.098, 0.0], [0.0, 0.0, 12.098]], "sites_fractional": [["O", 0.1585, 0.2355, 0.8889], ["O", 0.0572, 0.5812, 0.3615], ["O", 0.0846, 0.2706, 0.2835], ["O", 0.8614, 0.4333, 0.9656], ["Si", 0.6227, 0.2718, 0.1558], ["O", 0.4717, 0.0243, 0.9275], ["Si", 0.4738, 0.3108, 0.5997], ["O", 0.7347, 0.2999, 0.7667], ["Si", 0.3464, 0.517, 0.2102], ["N", 0.2636, 0.7735, 0.3944], ["O", 0.6338, 0.1507, 0.2058], ["O", 0.2166, 0.7364, 0.9867], ["Si", 0.8125, 0.0269, 0.6554], ["O", 0.035, 0.9042, 0.6415], ["Si", 0.854, 0.3124, 0.0259], ["O", 0.1207, 0.1183, 0.7034], ["Si", 0.7226, 0.6076, 0.7668], ["Si", 0.0751, 0.7838, 0.6784], ["Si", 0.2085, 0.1945, 0.7718], ["Si", 0.1893, 0.8963, 0.3788], ["O", 0.7066, 0.0787, 0.592], ["O", 0.0576, 0.1767, 0.483], ["Ta", 0.739, 0.3731, 0.6214], ["Si", 0.1339, 0.2524, 0.4049], ["O", 0.3101, 0.7801, 0.1765], ["Si", 0.2888, 0.0616, 0.4177], ["O", 0.8316, 0.2126, 0.9403], ["O", 0.4241, 0.4556, 0.1222], ["Si", 0.291, 0.4364, 0.4405], ["O", 0.8206, 0.5488, 0.6853], ["O", 0.4084, 0.0376, 0.466], ["Si", 0.3421, 0.0472, 0.9122], ["O", 0.9037, 0.6176, 0.0709], ["O", 0.8471, 0.1033, 0.7589], ["O", 0.6163, 0.1372, 0.4296], ["O", 0.5615, 0.9314, 0.6655], ["Ta", 0.9095, 0.9284, 0.3051], ["Si", 0.5129, 0.4672, 0.7915], ["N", 0.1899, 0.9865, 0.4948], ["O", 0.0181, 0.5194, 0.5701], ["O", 0.3997, 0.6152, 0.2852], ["O", 0.9731, 0.6974, 0.6916], ["Ta", 0.5474, 0.0412, 0.5425], ["Si", 0.7649, 0.1857, 0.8283], ["N", 0.6571, 0.9077, 0.2499], ["O", 0.5138, 0.444, 0.9218], ["O", 0.2671, 0.9835, 0.3078], ["N", 0.1558, 0.3847, 0.4701], ["O", 0.2927, 0.1219, 0.0136], ["O", 0.6775, 0.7251, 0.3868], ["O", 0.2552, 0.191, 0.4019], ["Si", 0.2397, 0.8065, 0.8778], ["O", 0.239, 0.5593, 0.7187], ["O", 0.5965, 0.3501, 0.5627], ["O", 0.6009, 0.3871, 0.2312], ["O", 0.6346, 0.8925, 0.8592], ["O", 0.2739, 0.9322, 0.9043], ["O", 0.3378, 0.7456, 0.8113], ["N", 0.0897, 0.7165, 0.1688], ["O", 0.768, 0.2888, 0.3523], ["Ta", 0.7235, 0.0185, 0.1799], ["Si", 0.0657, 0.3328, 0.1643], ["O", 0.1476, 0.7304, 0.5776], ["N", 0.8382, 0.066, 0.3272], ["Ta", 0.9887, 0.6155, 0.2082], ["O", 0.3078, 0.4297, 0.3081], ["Si", 0.603, 0.8363, 0.3546], ["O", 0.7048, 0.5411, 0.0846], ["O", 0.2665, 0.5622, 0.4831], ["O", 0.8665, 0.9316, 0.1583], ["O", 0.7796, 0.9028, 0.6918], ["O", 0.3575, 0.7052, 0.602], ["O", 0.0432, 0.4628, 0.1774], ["O", 0.3824, 0.3726, 0.516], ["O", 0.3394, 0.3284, 0.9631], ["O", 0.9474, 0.3969, 0.4014], ["Si", 0.3653, 0.7456, 0.2934], ["Si", 0.9173, 0.6088, 0.6103], ["Si", 0.7119, 0.4455, 0.1782], ["Si", 0.8108, 0.7299, 0.4012], ["O", 0.6695, 0.0088, 0.0323], ["O", 0.0626, 0.9002, 0.336], ["O", 0.6706, 0.7236, 0.7238], ["Si", 0.6049, 0.0106, 0.9169], ["Ta", 0.1508, 0.4386, 0.6694], ["N", 0.7465, 0.3243, 0.1125], ["Si", 0.0453, 0.4771, 0.4377], ["O", 0.7656, 0.4703, 0.4906], ["Si", 0.812, 0.5541, 0.001], ["O", 0.8643, 0.6612, 0.5025], ["O", 0.1788, 0.2985, 0.0997], ["O", 0.2533, 0.5743, 0.1337], ["Si", 0.215, 0.7036, 0.1157], ["Ta", 0.7687, 0.1597, 0.4446], ["O", 0.5957, 0.9164, 0.4603], ["Si", 0.4505, 0.3759, 0.0189], ["O", 0.1334, 0.7981, 0.7965], ["N", 0.8206, 0.2646, 0.5597], ["O", 0.4775, 0.1787, 0.6078], ["O", 0.4613, 0.3655, 0.7231], ["O", 0.8393, 0.8586, 0.4267], ["O", 0.7694, 0.6182, 0.8901], ["O", 0.3161, 0.1188, 0.7989], ["Si", 0.3443, 0.6475, 0.7229], ["O", 0.7972, 0.4875, 0.2744], ["O", 0.4771, 0.8055, 0.325], ["O", 0.4492, 0.578, 0.7591], ["Si", 0.2588, 0.6948, 0.511], ["O", 0.2291, 0.3039, 0.6947], ["Si", 0.6564, 0.8607, 0.7313], ["Si", 0.8151, 0.4094, 0.3844], ["O", 0.6384, 0.502, 0.7509], ["O", 0.881, 0.7109, 0.2885], ["O", 0.9039, 0.0444, 0.5569], ["Ta", 0.0666, 0.0469, 0.5783], ["O", 0.049, 0.4248, 0.7665], ["O", 0.5256, 0.2737, 0.0619], ["O", 0.6514, 0.1162, 0.8475], ["O", 0.9652, 0.2798, 0.0936], ["Si", 0.2399, 0.245, 0.9961]]}, "structure_after_r2scan": {"lattice_angstrom": [[12.242, 0.442, -0.172], [0.442, 11.948, -0.036], [-0.172, -0.036, 12.159]], "sites_fractional": [["O", 0.1636, 0.2419, 0.8866], ["O", 0.0474, 0.5824, 0.3647], ["O", 0.0898, 0.2688, 0.2815], ["O", 0.8615, 0.4293, 0.9669], ["Si", 0.6307, 0.2748, 0.1482], ["O", 0.4799, 0.0182, 0.9073], ["Si", 0.4789, 0.3137, 0.6007], ["O", 0.7393, 0.2969, 0.7649], ["Si", 0.3423, 0.5168, 0.2117], ["N", 0.2612, 0.7736, 0.4], ["O", 0.6372, 0.1555, 0.2052], ["O", 0.1991, 0.7547, 0.9949], ["Si", 0.8187, 0.0185, 0.6474], ["O", 0.0308, 0.9167, 0.6492], ["Si", 0.8594, 0.3057, 0.0244], ["O", 0.1116, 0.1306, 0.7026], ["Si", 0.7269, 0.6053, 0.7691], ["Si", 0.0706, 0.7899, 0.678], ["Si", 0.2055, 0.1965, 0.7684], ["Si", 0.1845, 0.9, 0.3854], ["O", 0.7089, 0.0732, 0.586], ["O", 0.0539, 0.1856, 0.481], ["Ta", 0.7382, 0.3679, 0.6189], ["Si", 0.1328, 0.2554, 0.4069], ["O", 0.2935, 0.7846, 0.1855], ["Si", 0.286, 0.0571, 0.4301], ["O", 0.8409, 0.2052, 0.9375], ["O", 0.4187, 0.4523, 0.1231], ["Si", 0.2871, 0.4374, 0.441], ["O", 0.8285, 0.5506, 0.6911], ["O", 0.4049, 0.0287, 0.4796], ["Si", 0.3492, 0.0421, 0.9024], ["O", 0.8983, 0.6177, 0.0744], ["O", 0.8509, 0.0915, 0.7543], ["O", 0.6128, 0.1367, 0.4257], ["O", 0.5722, 0.9341, 0.6619], ["Ta", 0.9058, 0.908, 0.3046], ["Si", 0.5211, 0.4705, 0.7906], ["N", 0.1869, 0.9878, 0.5031], ["O", 0.0197, 0.5222, 0.5755], ["O", 0.3969, 0.6125, 0.2865], ["O", 0.9712, 0.7068, 0.6917], ["Ta", 0.5511, 0.0412, 0.539], ["Si", 0.7714, 0.1795, 0.826], ["N", 0.6416, 0.9029, 0.2413], ["O", 0.5039, 0.4562, 0.9205], ["O", 0.2598, 0.984, 0.3181], ["N", 0.1569, 0.3878, 0.467], ["O", 0.3078, 0.122, 0.0051], ["O", 0.6758, 0.722, 0.38], ["O", 0.2541, 0.1894, 0.4135], ["Si", 0.2387, 0.8065, 0.8836], ["O", 0.2471, 0.5588, 0.7238], ["O", 0.5958, 0.3513, 0.5609], ["O", 0.6068, 0.3928, 0.2221], ["O", 0.658, 0.8938, 0.8536], ["O", 0.2818, 0.9299, 0.9012], ["O", 0.3388, 0.7268, 0.8359], ["N", 0.0779, 0.7211, 0.1739], ["O", 0.7761, 0.2838, 0.3522], ["Ta", 0.7149, 0.0091, 0.1799], ["Si", 0.0724, 0.3292, 0.1614], ["O", 0.133, 0.7345, 0.5713], ["N", 0.8275, 0.0502, 0.3228], ["Ta", 0.9867, 0.6162, 0.2087], ["O", 0.3051, 0.4326, 0.3092], ["Si", 0.5938, 0.8344, 0.3463], ["O", 0.7063, 0.5421, 0.0837], ["O", 0.2626, 0.5641, 0.4893], ["O", 0.8556, 0.9146, 0.1592], ["O", 0.7901, 0.8935, 0.6819], ["O", 0.3386, 0.7178, 0.615], ["O", 0.0466, 0.4622, 0.1768], ["O", 0.3814, 0.3737, 0.5187], ["O", 0.3403, 0.3325, 0.9607], ["O", 0.9467, 0.3982, 0.4116], ["Si", 0.3588, 0.7454, 0.2982], ["Si", 0.9158, 0.6138, 0.6173], ["Si", 0.7165, 0.4449, 0.1764], ["Si", 0.8051, 0.7301, 0.4041], ["O", 0.6659, 0.0115, 0.0303], ["O", 0.0586, 0.9042, 0.3433], ["O", 0.676, 0.7223, 0.717], ["Si", 0.613, 0.0119, 0.9091], ["Ta", 0.155, 0.4477, 0.674], ["N", 0.7546, 0.3197, 0.1111], ["Si", 0.0409, 0.4792, 0.4422], ["O", 0.7587, 0.4676, 0.4918], ["Si", 0.8107, 0.5536, 0.0033], ["O", 0.8582, 0.6546, 0.5044], ["O", 0.1861, 0.2958, 0.0987], ["O", 0.2476, 0.5801, 0.1347], ["Si", 0.2022, 0.7123, 0.1208], ["Ta", 0.7641, 0.1517, 0.4396], ["O", 0.5946, 0.9139, 0.4531], ["Si", 0.4496, 0.3811, 0.0138], ["O", 0.1414, 0.7966, 0.7908], ["N", 0.8167, 0.2544, 0.5577], ["O", 0.4831, 0.1803, 0.6067], ["O", 0.4733, 0.3657, 0.7259], ["O", 0.8343, 0.8568, 0.4333], ["O", 0.7691, 0.622, 0.8931], ["O", 0.3126, 0.1114, 0.7893], ["Si", 0.3439, 0.6479, 0.7291], ["O", 0.7965, 0.4846, 0.2769], ["O", 0.4691, 0.8036, 0.324], ["O", 0.4601, 0.5814, 0.739], ["Si", 0.25, 0.6983, 0.5162], ["O", 0.229, 0.3033, 0.6914], ["Si", 0.6707, 0.8603, 0.7258], ["Si", 0.8147, 0.4058, 0.388], ["O", 0.6472, 0.5008, 0.7603], ["O", 0.8767, 0.7178, 0.2916], ["O", 0.9015, 0.0442, 0.5458], ["Ta", 0.0612, 0.0564, 0.578], ["O", 0.0627, 0.4442, 0.7763], ["O", 0.537, 0.2789, 0.0497], ["O", 0.6591, 0.1179, 0.8458], ["O", 0.9746, 0.2757, 0.0913], ["Si", 0.2482, 0.248, 0.9924]]}, "run_times": ["r²SCAN and HSE06 on the channel's crystal in our DFT code (8 atoms): 8 s on 16 vCPUs (Intel Xeon).", "melt, quench and vibrations of the glass with PET-MAD, 6 runs (120 atoms): 2,368 to 2,620 s each on 4 vCPUs (AMD EPYC).", "r²SCAN relaxation of the glass in our DFT code, 6 runs (120 atoms): 159 to 442 s each on 16 vCPUs (AMD EPYC, Intel Xeon).", "levels of the glass in our DFT code, once with HSE06 and twice with dielectric-dependent PBE0, 6 runs (120 atoms): 275 to 693 s each on 16 vCPUs (AMD EPYC, Intel Xeon).", "melt and quench of the insulator on the channel with PET-MAD, 10 runs (284 atoms): 1,143 to 1,599 s each on 16 vCPUs (AMD EPYC).", "r²SCAN relaxation of the stack in our DFT code, 10 runs (380 atoms): 215 to 979 s each on 16 vCPUs (Intel Xeon)."]}